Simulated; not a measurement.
{"formula": "Sc2CoNi", "space_group": "Fm-3m", "property": "magnetic moments under pressure", "method": {"name": "r²SCAN, from cells of slightly less and more volume with the shape and atoms relaxed, at 0 K", "program": "dft", "known_error": "In our tests of r²SCAN on three strongly magnetic metals, the net moment's fall with pressure was within 12% of the measured one in two of them, but three times too small in YFe₂, and in 29 crystals whose d ln m/d ln V was 1 or more, another meta-GGA found no magnetic order in half, and typically differed by a factor of two in the rest."}, "notes": ["The remaining notes are on the crystal's structure and ground state.", "r²SCAN puts the magnetic metals Cr, Fe and Co too low in energy beside many of their compounds, so one that has been made can seem unstable, most of all where that element is among its competing phases.", "r²SCAN can give a metal moments that are too large, or that the real one lacks, and can choose the wrong order."], "structure": {"cell": {"a": 6.315}, "sites": [["Sc", "8c", 0.25, 0.25, 0.25], ["Co", "4a", 0, 0, 0], ["Ni", "4b", 0.5, 0.5, 0.5]], "relaxed_in": "r²SCAN", "starting_structure": "a calculated one from the Materials Project"}, "values": {"log_moment_slope_with_log_volume": 1.67, "hydrostatic_bulk_modulus_GPa": 105}, "ground_state": {"method": "r²SCAN", "program": "dft", "energy_above_hull_meV_per_atom": 11, "magnetic_order": "ferromagnetic"}, "notes_on_the_results": {"notes": ["With 2% less and more volume (steps of 0.02 in ln V), and the shape and atoms relaxed, in the same magnetic order, the pressure changes by +2.19 and −2.02 GPa, which is a bulk modulus of 105 GPa.", "The integral of the spin density's size, which is 0.74 μB per atom, changes by −3.37% when squeezed and by +3.30% when stretched, so d ln m/d ln V is 1.67. The net moment changes by +0.002 and −0.003 μB per formula unit.", "The remaining notes are on the crystal's structure and ground state.", "The crystal lies 11 meV per atom above another structure of this formula, one from Alexandria in space group P4/mmm."]}, "run_times": {"this_property": ["r²SCAN relaxation in a fixed cell, 3 runs (4 atoms, 15×15×15 k-mesh, spin-polarised, 1 step): 5 to 8 s each on 16 vCPUs, summing to 19 s."]}}